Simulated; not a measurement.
{"material": "C2/m NbAs₂(20-1) on Pnma NiSi(001)", "family": "joints between two conductors", "design": {"substrate": "NiSi", "film": "NbAs2", "fit": 1}, "method": "One abrupt interface between two stoichiometric slabs in vacuum, at 0 K, with the film strained to the substrate. Indices are on the axes of each space group's standard setting. Each crystal was relaxed beforehand in r²SCAN+rVV10 in VASP. The learned potential PET-MAD ranked its faces and endings, and with D3 chose the arrangement, and but for magnetic metals and some other magnets set the film's thinning and inner displacements and each slab's far face, which DFT holds as they are. r²SCAN+rVV10 in our DFT code (PAW, 480 eV, dipole correction) relaxed up to 6 Å on each side of the interface, and the same atoms of each slab alone, for up to three pairs of endings. The values are those of the pair with the highest work of separation less the cost of its two cuts, which is the potential's less what the bare slabs gain in DFT.", "check_against_measurements": {"summary": "The works were compared with published values for 30 pairs. The 6 pairs of solid elements, whose values rest on estimated surface energies, were 0.27 J/m² off (root mean square), but the 24 of a metal on a carbide, nitride or boride, mostly measured as liquid drops and then raised by 28% (the median by which the solid metals' calculated surface energies exceed their liquids' measured surface tensions), were 1.3 J/m² too high on average, and their differences hardly beat predicting none (1.15 against 1.26 J/m²). The work functions of 41 faces, nearly all of elements, were 0.31 eV off, and 0.11 eV too low on average. Works between other compounds, and the distance, are unchecked. About a fifth of the library was added after this comparison: most of its magnets, ordered alloys and semimetals, every crystal of over 24 atoms, and those with Pr, Nd or a noble gas.", "properties": {"work of separation": {"bar": "missed, with an error in a change of 1.18 J/m², against a bar of 0.45 and 1.44 for predicting no change", "least_change_taken_as_resolved": "1.45 J/m²"}, "contact potential": {"bar": "missed, with an error in a change of 0.41 eV, against a bar of 0.30 and 0.82 for predicting no change", "least_change_taken_as_resolved": "0.45 eV"}}}, "warnings": ["Nothing tests how far the two crystals would react in time, or whether this interface could be grown. Other faces, endings or oxygen contents can give very different values."], "caution": "Some of these results are doubtful; see the notes after them.", "substrate": {"formula": "NiSi", "space_group": "Pnma", "lattice_lengths_A": [5.109, 3.329, 5.567], "face": "(001)", "cells_in_the_ending": 1, "outer_planes_before_relaxing": "Si, Ni at 0.6 Å, Ni at 1.3 Å, Si at 1.9 Å", "on_the_relaxed_bare_face": "each element's outermost atom lies at a depth of 0.0 Å for Si and 0.7 Å for Ni", "bare_work_function_eV": 4.59}, "film": {"formula": "NbAs2", "space_group": "C2/m", "lattice_lengths_A": [9.362, 3.405, 7.82], "face": "(20-1)", "cells_in_the_ending": 1, "outer_planes_before_relaxing": "As₂, Nb at 0.8 Å, Nb at 1.9 Å, As₂ at 2.6 Å", "on_the_relaxed_bare_face": "each element's outermost atom lies at a depth of 0.0 Å for As and 0.8 Å for Nb", "note": "The lattice lengths are the unstrained crystal's, and the bare levels the strained film's.", "bare_work_function_eV": 5.23}, "fit": "3 cells of NbAs₂(20-1) on 4 of NiSi(001), with [1-32] along [1-20], in 68.0 Å² and 134 atoms; the film is strained by +0.0% and −2.9% in the plane and +1.0% along its normal", "values": {"work_of_separation_J_per_m2": 2.11, "shortest_distance_across_A": 2.36, "contact_potential_eV": 0.64}, "standard_errors": {}, "definitions": {"work_of_separation_J_per_m2": "The energy to part the interface into two relaxed slabs, with the film still strained.", "shortest_distance_across_A": "The shortest distance between an atom of the substrate and one of the film.", "contact_potential_eV": "The film's work function less the substrate's, on the bare faces that join."}, "search": ["the learned potential PET-MAD, with D3's dispersion, relaxed 32 placings, and has a work of separation of 2.52 J/m² for this one", "NiSi ends, before relaxing and in one cell of its face, in Si, Ni at 0.6 Å, Ni at 1.3 Å, Si at 1.9 Å", "NbAs₂ ends, before relaxing and in one cell of its face, in As₂, Nb at 0.8 Å, Nb at 1.9 Å, As₂ at 2.6 Å"], "other_endings": [], "bonding": "shortest distance across 2.36 Å (As–Si, the film's atom first); contacts within 1.17 times their covalent radii and 0.7 Å of both atoms' shortest: As–Si 5.9 per nm² at 2.36–2.66 Å, As–Ni 7.4 per nm² at 2.37–2.72 Å, Nb–Si 2.9 per nm² at 2.65–2.69 Å, Nb–Ni 1.5 per nm² at 3.29 Å", "structure": {"cell_A": [[6.657, 5.109, 0.0], [-6.657, 5.109, 0.0], [0.0, 0.0, 40.32]], "symbols": "Si Ni Ni Si Si Ni Ni Si Si Ni Ni Si Si Ni Ni Si Si Ni Ni Si Si Ni Ni Si Si Ni Ni Si Si Ni Ni Si Si Ni Ni Si Si Ni Ni Si Si Ni Ni Si Si Ni Ni Si Si Ni Ni Si Si Ni Ni Si Si Ni Ni Si Si Ni Ni Si Si Ni Ni Si Si Ni Ni Si Si Ni Ni Si Si Ni Ni Si As As Nb Nb As As As As Nb Nb As As As As Nb Nb As As As As Nb Nb As As As As Nb Nb As As As As Nb Nb As As As As Nb Nb As As As As Nb Nb As As As As Nb Nb As As", "substrate_atoms": 80, "positions_from_the_learned_potential_A": [[-0.83, 6.04, 6.98], [-2.5, 7.53, 7.4], [4.16, 5.02, 8.06], [-0.83, 8.57, 8.53], [-2.5, 6.72, 9.55], [-0.83, 5.13, 10.11], [-0.83, 7.71, 10.77], [4.16, 4.19, 11.36], [-0.83, 6.02, 12.28], [-2.5, 7.62, 12.87], [4.16, 5.07, 13.55], [-0.83, 8.58, 14.14], [-2.56, 6.75, 15.06], [-0.89, 5.15, 15.66], [-0.89, 7.66, 16.27], [4.17, 4.16, 16.9], [-0.99, 6.0, 17.92], [-2.65, 7.54, 18.26], [4.48, 4.95, 19.1], [-0.87, 8.11, 19.58], [-4.16, 6.04, 6.98], [0.83, 2.42, 7.4], [0.83, 5.02, 8.06], [2.5, 3.46, 8.53], [0.83, 1.61, 9.55], [-4.16, 5.13, 10.11], [2.5, 2.6, 10.77], [0.83, 4.19, 11.36], [-4.16, 6.02, 12.28], [0.83, 2.51, 12.87], [0.83, 5.07, 13.55], [2.5, 3.47, 14.14], [0.83, 1.62, 15.01], [-4.17, 5.14, 15.66], [2.37, 2.6, 16.32], [0.82, 4.27, 16.91], [-4.4, 6.03, 17.9], [0.7, 2.63, 18.6], [0.86, 5.18, 18.96], [2.53, 3.76, 19.32], [2.5, 6.04, 6.98], [0.83, 7.53, 7.4], [-5.82, 5.02, 8.06], [-4.16, 3.46, 8.53], [0.83, 6.72, 9.55], [2.5, 5.13, 10.11], [2.5, 7.71, 10.77], [0.83, 9.3, 11.36], [2.5, 6.02, 12.28], [0.83, 7.62, 12.87], [-5.82, 5.07, 13.55], [-4.16, 3.47, 14.14], [0.84, 6.73, 15.1], [2.54, 5.16, 15.66], [2.58, 7.67, 16.29], [0.82, 9.21, 16.82], [2.7, 6.05, 17.93], [0.82, 7.45, 18.15], [-5.89, 4.66, 19.09], [2.51, 8.24, 19.35], [-0.83, 0.94, 6.98], [-2.5, 2.42, 7.4], [-2.5, 5.02, 8.06], [-0.83, 3.46, 8.53], [4.16, 6.72, 9.55], [5.82, 5.13, 10.11], [-0.83, 2.6, 10.77], [-2.5, 4.19, 11.36], [-0.83, 0.91, 12.28], [-2.5, 2.51, 12.87], [-2.5, 5.07, 13.55], [-0.83, 3.47, 14.14], [4.22, 6.76, 15.05], [5.83, 5.14, 15.64], [-0.73, 2.59, 16.3], [-2.5, 4.2, 16.94], [-0.66, 0.87, 17.84], [-2.23, 2.49, 18.32], [-2.84, 5.02, 19.17], [-0.9, 3.92, 19.59], [0.67, 5.84, 33.34], [4.45, 5.85, 33.2], [2.57, 7.55, 32.56], [-0.22, 0.73, 31.42], [-2.14, 2.43, 30.82], [1.75, 5.84, 30.62], [0.04, 7.54, 28.72], [-2.78, 2.43, 28.5], [1.96, 5.84, 27.9], [-0.79, 2.43, 26.76], [3.95, 5.83, 26.15], [1.15, 7.54, 25.96], [-0.54, 2.42, 24.03], [3.31, 5.82, 23.85], [1.4, 7.52, 23.26], [5.27, 5.82, 22.1], [3.32, 7.5, 21.45], [0.53, 5.79, 21.25], [0.67, 9.25, 33.34], [-2.21, 4.14, 33.2], [-4.09, 5.84, 32.56], [-0.22, 4.14, 31.42], [-2.14, 5.84, 30.82], [-4.91, 4.14, 30.62], [0.04, 0.73, 28.72], [-2.78, 5.84, 28.5], [-4.69, 4.14, 27.9], [-0.79, 5.83, 26.76], [-2.7, 4.13, 26.15], [-5.51, 5.84, 25.94], [-0.52, 5.81, 24.06], [-3.37, 4.14, 23.84], [-5.24, 5.87, 23.22], [-1.4, 4.15, 22.13], [-3.22, 5.89, 21.37], [0.57, 9.28, 21.4], [0.67, 2.44, 33.34], [-2.21, 7.55, 33.2], [2.57, 4.14, 32.56], [-0.22, 7.54, 31.42], [4.52, 4.14, 30.82], [1.75, 2.44, 30.62], [0.04, 4.14, 28.72], [3.88, 4.14, 28.5], [1.96, 2.44, 27.9], [-0.79, 9.24, 26.76], [-2.7, 7.53, 26.15], [1.14, 4.13, 25.94], [-0.52, 9.27, 24.06], [-3.33, 7.55, 23.83], [1.39, 4.11, 23.21], [-1.31, 7.52, 22.15], [3.43, 4.1, 21.45], [0.46, 2.4, 21.2]], "relaxed_positions_A": [[-0.83, 6.04, 6.98], [-2.5, 7.53, 7.4], [4.16, 5.02, 8.06], [-0.83, 8.57, 8.53], [-2.5, 6.72, 9.55], [-0.83, 5.13, 10.11], [-0.83, 7.71, 10.77], [4.16, 4.19, 11.36], [-0.83, 6.02, 12.28], [-2.5, 7.62, 12.87], [4.16, 5.07, 13.55], [-0.83, 8.58, 14.14], [-2.56, 6.76, 15.07], [-0.88, 5.15, 15.67], [-0.88, 7.66, 16.26], [4.16, 4.16, 16.9], [-0.97, 6.03, 17.93], [-2.65, 7.55, 18.28], [4.49, 4.93, 19.1], [-0.88, 8.08, 19.63], [-4.16, 6.04, 6.98], [0.83, 2.42, 7.4], [0.83, 5.02, 8.06], [2.5, 3.46, 8.53], [0.83, 1.61, 9.55], [-4.16, 5.13, 10.11], [2.5, 2.6, 10.77], [0.83, 4.19, 11.36], [-4.16, 6.02, 12.28], [0.83, 2.51, 12.87], [0.83, 5.07, 13.55], [2.5, 3.47, 14.14], [0.83, 1.62, 15.02], [-4.17, 5.13, 15.68], [2.37, 2.59, 16.34], [0.82, 4.27, 16.93], [-4.4, 6.03, 17.94], [0.7, 2.62, 18.61], [0.88, 5.18, 19.0], [2.54, 3.75, 19.34], [2.5, 6.04, 6.98], [0.83, 7.53, 7.4], [-5.82, 5.02, 8.06], [-4.16, 3.46, 8.53], [0.83, 6.72, 9.55], [2.5, 5.13, 10.11], [2.5, 7.71, 10.77], [0.83, 9.3, 11.36], [2.5, 6.02, 12.28], [0.83, 7.62, 12.87], [-5.82, 5.07, 13.55], [-4.16, 3.47, 14.14], [0.84, 6.74, 15.1], [2.53, 5.15, 15.67], [2.58, 7.67, 16.29], [0.82, 9.19, 16.87], [2.72, 6.07, 17.96], [0.84, 7.46, 18.2], [-5.91, 4.66, 19.14], [2.53, 8.26, 19.41], [-0.83, 0.94, 6.98], [-2.5, 2.42, 7.4], [-2.5, 5.02, 8.06], [-0.83, 3.46, 8.53], [4.16, 6.72, 9.55], [5.82, 5.13, 10.11], [-0.83, 2.6, 10.77], [-2.5, 4.19, 11.36], [-0.83, 0.91, 12.28], [-2.5, 2.51, 12.87], [-2.5, 5.07, 13.55], [-0.83, 3.47, 14.14], [4.21, 6.75, 15.06], [5.83, 5.14, 15.65], [-0.74, 2.59, 16.31], [-2.51, 4.19, 16.95], [-0.66, 0.86, 17.86], [-2.2, 2.5, 18.35], [-2.82, 5.03, 19.2], [-0.88, 3.94, 19.62], [0.68, 5.89, 33.44], [4.45, 5.89, 33.3], [2.57, 7.59, 32.67], [-0.22, 0.78, 31.53], [-2.13, 2.48, 30.93], [1.75, 5.89, 30.73], [0.04, 7.59, 28.82], [-2.77, 2.48, 28.61], [1.97, 5.88, 28.0], [-0.78, 2.47, 26.87], [3.96, 5.87, 26.25], [1.16, 7.58, 26.06], [-0.56, 2.48, 24.11], [3.3, 5.86, 23.94], [1.42, 7.57, 23.34], [5.24, 5.85, 22.17], [3.32, 7.56, 21.53], [0.54, 5.81, 21.31], [0.68, 9.29, 33.44], [-2.21, 4.19, 33.3], [-4.08, 5.89, 32.67], [-0.22, 4.18, 31.53], [-2.13, 5.88, 30.93], [-4.91, 4.18, 30.73], [0.04, 0.78, 28.82], [-2.77, 5.88, 28.61], [-4.69, 4.18, 28.0], [-0.78, 5.88, 26.87], [-2.7, 4.17, 26.25], [-5.5, 5.88, 26.05], [-0.51, 5.85, 24.14], [-3.37, 4.2, 23.92], [-5.25, 5.91, 23.31], [-1.4, 4.19, 22.2], [-3.21, 5.94, 21.42], [0.57, 9.35, 21.47], [0.68, 2.48, 33.44], [-2.21, 7.59, 33.3], [2.57, 4.18, 32.67], [-0.22, 7.59, 31.53], [4.52, 4.18, 30.93], [1.75, 2.48, 30.73], [0.04, 4.18, 28.82], [3.88, 4.18, 28.61], [1.97, 2.48, 28.0], [-0.78, 9.28, 26.87], [-2.7, 7.58, 26.25], [1.15, 4.17, 26.04], [-0.54, 9.3, 24.15], [-3.34, 7.57, 23.91], [1.41, 4.16, 23.28], [-1.29, 7.56, 22.24], [3.46, 4.1, 21.48], [0.48, 2.45, 21.29]], "largest_force_eV_per_A": 0.043}, "notes_on_the_results": {"warnings": ["NbAs₂ has few states at its Fermi level, which its faces, strain or doping can therefore move, and it's calculated without spin–orbit coupling."]}, "run_times": ["structure search with the learned potential PET-MAD and D3 (134 atoms): 217 s on 16 vCPUs (AMD EPYC).", "r²SCAN+rVV10 relaxation of a slab in our DFT code, 3 runs (54 to 134 atoms): 60 to 284 s each on 16 vCPUs (Intel Xeon).", "r²SCAN+rVV10 single point of a slab in our DFT code (134 atoms): 432 s on 60 vCPUs (Intel Xeon).", "r²SCAN+rVV10 single point of a slab in our DFT code, 2 runs (54 to 80 atoms): 328 to 455 s each on 16 vCPUs (Intel Xeon)."]}